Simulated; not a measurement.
{"title": "Ge₂H₆(g) → GeH₃* + GeH₃*, at the two atoms of one dimer (bare Ge and bare Ge) on otherwise H-covered Ge(001)-2×1", "sort": "dissociative adsorption", "process": "epitaxy on Ge from the vapour, or its doping, pretreatment or contamination", "equation": "Ge₂H₆(g) → GeH₃* + GeH₃*", "surface": "H-covered Ge(001)-2×1: rows of dimers, eight to a cell. Each dangling bond bears H, except at the reacting site. The site is the two atoms of one dimer (Ge and Ge), which are bare. What it costs to uncover a site isn't counted. In the equation, * marks a group on the surface.", "molecules": ["digermane"], "series": [{"series": "dissociative adsorption, as the crystal changes (reaction: Ge₂H₆(g) → GeH₃* + GeH₃*; face: (001)-2×1; cover of the other sites: H; site: the two atoms of one dimer)", "what_changes": "the crystal", "here": "Ge, at the two atoms of one dimer (bare Ge and bare Ge)"}, {"series": "dissociative adsorption, as the reaction changes (crystal: Ge; face: (001)-2×1; cover of the other sites: H; at the two atoms of one dimer (bare Ge and bare Ge))", "what_changes": "the reaction", "here": "Ge₂H₆(g) → GeH₃* + GeH₃*"}, {"series": "dissociative adsorption, as the crystal changes (reaction: Ge₂H₆(g) → GeH₃* + GeH₃*; face: (001)-2×1; cover of the other sites: H; strain: that of growth on Ge; at the two atoms of one dimer (bare Ge and bare Ge))", "what_changes": "the crystal", "here": "Ge"}, {"series": "dissociative adsorption, as the face changes (reaction: Ge₂H₆(g) → GeH₃* + GeH₃*; crystal: Ge; cover of the other sites: H)", "what_changes": "the face", "here": "(001)-2×1, at the two atoms of one dimer (bare Ge and bare Ge)"}, {"series": "dissociative adsorption, as the cover of the other sites changes (reaction: Ge₂H₆(g) → GeH₃* + GeH₃*; crystal: Ge; face: (001)-2×1; at the two atoms of one dimer (bare Ge and bare Ge))", "what_changes": "the cover of the other sites", "here": "H"}, {"series": "dissociative adsorption, as the site's atoms change (reaction: Ge₂H₆(g) → GeH₃* + GeH₃*; crystal: Ge; face: (001)-2×1; cover of the other sites: H; site: the two atoms of one dimer)", "what_changes": "the site's atoms", "here": "at the two atoms of one dimer (bare Ge and bare Ge)"}], "method": {"slab": "The slab has 7 atomic layers, and was built at the bulk's r²SCAN+rVV10 lattice constants. Its lowest two layers are held, as is the underside's ending of H. The top's reconstruction and cover were chosen, and weren't tested against others. For this record DFT relaxed all but the 64 held atoms of the slab's 158 (Ge₁₁₂H₄₆), in a periodic cell of 16.00 by 16.00 Å at 90° (2.56 nm²) that is 27.5 Å high.", "dft": "Plane-wave PAW DFT in our DFT code, with a cutoff of 510 eV (around which the plane waves fade out), the single k-point (0.25, 0.25), Gaussian smearing of 0.02 eV and a dipole correction. Each gas is one molecule in a box, at the same cutoff. Structures were converged on r²SCAN+rVV10's own forces, to 0.03 eV/Å unless a doubt says otherwise, by our optimiser, in which a learned potential only chooses the next point. Each energy is then a single point with a search for lower electronic states, magnetic ones included. The values in HSE06-D3(BJ), rev-vdW-DF2 and RPBE are such single points on r²SCAN+rVV10's structures, and not those methods' own minima or saddles. RPBE has no dispersion term, so can put a state that dispersion binds, as it does a large adsorbed molecule, far too high.", "search": "Paths were searched with the potential PET-MAD (PET-MAD-S 1.6, learned from r²SCAN without spin), with D3(BJ) added. From 2 choices of reacting atoms it relaxed 107 poses with the bonds half made, tried to climb from 17 of them to saddles, and drove the bonds from 10 other starts, and found 13 paths, repeats included. 4 of the lowest paths were then tried in DFT. The record gives one that runs downhill from the gas if there is one, and otherwise the lowest, preferring those without side reactions. Each saddle has a negative curvature in DFT, and was followed down on both sides. A lower path, or another reaction altogether, may exist. Any barrier between the gas and the path's start wasn't searched for in DFT.", "clusters": "A value “on a cluster” is the slab's in HSE06-D3(BJ), plus the named method's less HSE06-D3(BJ)'s on H18Ge11, which is cut from each structure around the reacting atoms, with H on its 12 cut bonds. A gas is its own cluster. Those runs are our DFT code's, all-electron and scalar-relativistic, with the functionals in x2c-TZVPPall with added diffuse functions, and with no counterpoise correction. Whatever the cluster leaves out, such as most of a molecule's binding by dispersion, stays the hybrid's. As a test of the cut, the change from r²SCAN+rVV10 to HSE06-D3(BJ) in the barrier differs by 0.07 eV between cluster and slab, or 7% of that value.", "zero_point_terms": "They are harmonic, from the vibrations of 14 atoms at and around the reacting bonds, with all the others held. Each is for r²SCAN+rVV10's own states, and needn't suit a method whose value is between others.", "warnings": "The optimiser's points go through the program's interface for dynamics, which can warn of a trajectory's energy whenever the search jumps to an unrelated structure. A real change of electronic state at a given structure shows against its single point, and is then listed as a doubt."}, "known_errors": ["This sort of step missed our check against measurements. Against 3 measured activation energies of hydrides' and HCl's sticking on Si(001) and Ge(001), with zero-point terms added and the lowest of our mechanisms for each, r²SCAN+rVV10 was off by 0.33 eV on average (98% of their mean size), and too low in each. On the same structures the error was 0.26 eV (77%) in HSE06-D3(BJ), 0.21 eV (62%) in rev-vdW-DF2, 0.19 eV (57%) in RPBE. An apparent activation energy of sticking is only a rough measure of the saddle's energy from the gas.", "In 94 random steps of this kind, a second search with two to four times the tries found a path more than 0.1 eV lower, or one with no barrier, in 6, where barriers averaged 1.0 eV. Six slower ones hadn't ended, and neither search can find a mechanism that wasn't among its routes.", "On our structures, mostly of non-metals, VASP's single points repeated 133 of r²SCAN+rVV10's barriers to 0.008 eV on average (1% of their mean size), and 159 reaction energies to 0.012 eV (1%). A finer k-mesh moved such values by under 0.01 eV on average (under 1%), and by 0.17 eV at most.", "Energies are electronic ones, extrapolated to no smearing, with no zero-point, thermal or entropy terms and no spin–orbit coupling. They hold for this slab and coverage, and the slab's size wasn't varied for this case."], "doubts": ["Some of these results are doubtful; see the notes after them."], "reacting_bonds": {"site_and_mechanism": "GeH₃ goes to a surface Ge atom and GeH₃ to the other", "bonds_to_form": ["Ge159–Ge11", "Ge160–Ge12"], "bonds_to_break": ["Ge159–Ge160"]}, "outcome": "One saddle was found on the path.", "values": [{"quantity": "barrier"}, {"quantity": "saddle's energy from the gas"}, {"quantity": "reverse barrier, with further reactions"}, {"quantity": "largest rise"}, {"quantity": "adsorption energy", "definition": "The energy of the adsorbed complex less that of the reactants apart. It's negative where the gas binds, before it reacts. Only places near the reacting sites were searched.", "eV": {"r²SCAN+rVV10": -0.54, "HSE06-D3(BJ)": -0.73, "rev-vdW-DF2": -0.49, "RPBE": 0.24, "ωB97M-V on a cluster": -0.67}, "agreement": "The slab's 3 methods with dispersion agree on the sign, and span 0.24 eV, or 44% of r²SCAN+rVV10's value. RPBE, without dispersion, has the opposite sign to r²SCAN+rVV10.", "zero_point_term_to_add_eV": {"r²SCAN+rVV10": 0.01}}, {"quantity": "reaction energy, with further reactions", "definition": "The energy of the path's end less that of the reactants apart. It's negative where the step releases energy. The product is the minimum in which this path ends, and may not be the lowest. It isn't that of the equation as written, since other bonds have changed too (in the path's end, Ge11–H164 formed).", "eV": {"r²SCAN+rVV10": -0.61, "HSE06-D3(BJ)": -0.8, "rev-vdW-DF2": -0.41, "RPBE": 0.23, "ωB97M-V on a cluster": -0.75}, "agreement": "The slab's 3 methods with dispersion agree on the sign, and span 0.39 eV, or 64% of r²SCAN+rVV10's value. RPBE, without dispersion, has the opposite sign to r²SCAN+rVV10.", "zero_point_term_to_add_eV": {"r²SCAN+rVV10": -0.04}}, {"quantity": "reaction energy to the lowest product found", "definition": "The same equation's energy, to the lowest product of a separate search over sites and conformers, which a learned potential proposed and DFT relaxed. No path to that product was calculated. This case's series take this value. Its route or site, before it relaxed: GeH₃ goes to a surface Ge atom and GeH₃ to the other. In it Ge11 is bonded to Ge160, Ge27, Ge23 and Ge12; Ge12 is bonded to Ge159, Ge24, Ge28 and Ge11; Ge159 is bonded to H166, H165, H164 and Ge12; Ge160 is bonded to H161, H162, H163 and Ge11.", "eV": {"r²SCAN+rVV10": -2.13, "HSE06-D3(BJ)": -2.34, "rev-vdW-DF2": -1.76, "RPBE": -1.2}, "agreement": "The slab's 3 methods with dispersion agree on the sign, and span 0.58 eV, or 27% of r²SCAN+rVV10's value. RPBE, without dispersion, has the same sign as r²SCAN+rVV10."}], "states": {"about": "All of these are r²SCAN+rVV10's, unless a key names another method. An atom's number is its place in the cell, and a bonded neighbour is any atom within about 1.3 times the sum of the covalent radii, which at a saddle can be a mere contact. Energies count from the surface before the step, with any arriving gas far away. An imaginary wavenumber is from DFT's curvature along a direction that the optimiser's model gave, so its size is a lower limit. Stiff vibrations are the harmonic ones above 1300 cm⁻¹, of the atoms around the reacting bonds alone. Bader's charges are left out where their basins were doubtful, and on a slab with covalent bonds between like atoms, where their signs can mislead. Löwdin's are on another scale, and are too positive by the electrons that their orbitals miss, as their mean shows. A slab's gap and edges are those of the whole thin slab at its k-points, surface states and underside included, so they aren't the material's own. Those points omit Γ, so they can overstate even the slab's gap, and serve only to compare states. Where a molecule has no bound empty level, its LUMO is a state of its box. The dipole is the whole cell's, and is positive where its positive end is on top.", "in_order": [{"state": "the surface before the step", "is": "a minimum", "bonded_neighbours_Å": {"Ge11": "Ge23 2.43, Ge27 2.44, Ge12 2.50", "Ge12": "Ge11 2.50, Ge28 2.52, Ge24 2.52"}, "loewdin_charges_e": {"Ge11": 0.21, "Ge12": -0.1, "mean of all atoms": 0.03}, "gap_eV": {"r²SCAN+rVV10": 1.12, "HSE06-D3(BJ)": 1.5}, "band_edges_from_the_vacuum_eV": {"r²SCAN+rVV10": {"highest_filled": -5.08, "lowest_empty": -3.97}, "HSE06-D3(BJ)": {"highest_filled": -5.24, "lowest_empty": -3.74}}, "dipole_e_Å": 0.15}, {"state": "the arriving gas", "is": "a molecule of Ge₂H₆", "lengths_Å": {"Ge159–Ge160": 2.4}, "stiff_vibrations_per_cm": [2136, 2141, 2145, 2146, 2155, 2156], "bonded_neighbours_Å": {"Ge159": "H166 1.52, H165 1.52, H164 1.52, Ge160 2.40", "Ge160": "H162 1.52, H163 1.52, H161 1.52, Ge159 2.40"}, "loewdin_charges_e": {"Ge159": 0.28, "Ge160": 0.28, "mean of all atoms": 0.04}, "homo_lumo_gap_eV": {"r²SCAN+rVV10": 6.99, "HSE06-D3(BJ)": 7.16}}, {"state": "the adsorbed complex", "is": "a minimum off the path, the lowest that was found with the gas whole, which may lie at another site", "energy_eV": -0.54, "lengths_Å": {"Ge159–Ge160": 2.4, "H164–Ge11": 1.93, "Ge159–Ge11": 3.31}, "stiff_vibrations_per_cm": [1766, 2132, 2144, 2153, 2164, 2166], "bonded_neighbours_Å": {"Ge11": "H164 1.93, Ge23 2.45, Ge27 2.46, Ge12 2.55", "Ge159": "H166 1.52, H165 1.52, H164 1.59, Ge160 2.40", "Ge160": "H161 1.52, H162 1.52, H163 1.52, Ge159 2.40", "H164": "Ge159 1.59, Ge11 1.93"}, "loewdin_charges_e": {"Ge11": 0.19, "Ge159": 0.35, "Ge160": 0.28, "H164": -0.06, "mean of all atoms": 0.03}, "gap_eV": {"r²SCAN+rVV10": 1.4, "HSE06-D3(BJ)": 1.8}, "dipole_e_Å": 0.46, "other_bonds_since_the_reactants": "Ge11–H164 formed"}, {"state": "the path's start", "is": "a minimum", "energy_eV": -0.46, "lengths_Å": {"Ge159–Ge11": 3.21, "Ge160–Ge12": 3.91, "Ge159–Ge160": 2.41}, "other_bonds_since_the_reactants": "Ge11–H164 formed"}, {"state": "the saddle", "is": "a saddle", "energy_eV": 0.38, "lengths_Å": {"Ge159–Ge11": 2.83, "Ge160–Ge12": 2.7, "Ge159–Ge160": 2.63}, "angles_deg": {"Ge160–Ge159–Ge11": 98, "Ge159–Ge160–Ge12": 80}, "imaginary_wavenumber_per_cm": 164, "stiff_vibrations_per_cm": [1434, 1890, 1984, 2005, 2042, 2132], "bonded_neighbours_Å": {"Ge11": "H164 1.68, Ge23 2.45, Ge27 2.45, Ge12 2.55, Ge159 2.83", "Ge12": "Ge28 2.49, Ge24 2.50, Ge11 2.55, Ge160 2.70", "Ge159": "H166 1.55, H165 1.55, H164 1.80, Ge160 2.63, Ge11 2.83", "Ge160": "H161 1.53, H162 1.55, H163 1.57, Ge159 2.63, Ge12 2.70"}, "loewdin_charges_e": {"Ge11": 0.12, "Ge12": -0.03, "Ge159": 0.23, "Ge160": 0.29, "mean of all atoms": 0.03}, "gap_eV": {"r²SCAN+rVV10": 1.5, "HSE06-D3(BJ)": 1.88}, "dipole_e_Å": 0.16, "other_bonds_since_the_reactants": "Ge11–H164 formed"}, {"state": "the path's end", "is": "a minimum", "energy_eV": -0.61, "lengths_Å": {"Ge159–Ge11": 2.69, "Ge160–Ge12": 2.42, "Ge159–Ge160": 3.91}, "stiff_vibrations_per_cm": [1397, 1911, 1938, 2113, 2142, 2153], "bonded_neighbours_Å": {"Ge11": "H164 1.67, Ge23 2.46, Ge27 2.48, Ge12 2.50, Ge159 2.69", "Ge12": "Ge160 2.42, Ge28 2.45, Ge24 2.46, Ge11 2.50", "Ge159": "H165 1.57, H166 1.57, H164 1.82, Ge11 2.69", "Ge160": "H161 1.52, H163 1.52, H162 1.53, Ge12 2.42"}, "loewdin_charges_e": {"Ge11": 0.14, "Ge12": 0.02, "Ge159": 0.0, "Ge160": 0.28, "mean of all atoms": 0.03}, "gap_eV": {"r²SCAN+rVV10": 1.77, "HSE06-D3(BJ)": 2.16}, "dipole_e_Å": 0.04, "other_bonds_since_the_reactants": "Ge11–H164 formed"}]}, "structures": {"about": "Positions in Å of the reacting groups and the atoms that hold them, with the vacuum along +z. The slab is periodic in its plane, so two bonded atoms may be printed a cell apart. The minima and saddles are r²SCAN+rVV10's.", "the path's start": "Ge11 9.02 8.00 15.05; Ge12 11.47 8.01 15.75; Ge23 8.11 5.96 14.05; Ge24 11.88 6.11 14.14; Ge27 8.11 10.04 14.05; Ge28 11.88 9.89 14.13; Ge159 8.42 8.29 18.19; Ge160 9.90 6.60 19.05; H161 10.24 5.62 17.94; H162 11.16 7.26 19.58; H163 9.17 5.88 20.18; H164 8.04 7.88 16.70; H165 7.04 8.34 18.85; H166 9.00 9.69 18.08", "the saddle": "Ge11 8.78 8.00 15.18; Ge12 11.30 8.01 15.57; Ge23 8.10 5.94 14.05; Ge24 11.89 6.06 14.11; Ge27 8.10 10.06 14.05; Ge28 11.89 9.94 14.12; Ge159 8.91 8.17 18.01; Ge160 11.50 7.85 18.26; H161 11.71 6.34 18.34; H162 12.86 8.58 18.16; H163 11.08 8.30 19.70; H164 7.84 8.00 16.57; H165 7.89 7.35 18.85; H166 8.45 9.64 18.21", "the path's end": "Ge11 8.81 7.98 15.30; Ge12 11.31 8.02 15.36; Ge23 8.10 5.97 14.08; Ge24 11.88 6.00 14.08; Ge27 8.12 10.01 14.06; Ge28 11.89 10.01 14.05; Ge159 8.46 7.01 17.78; Ge160 12.22 8.09 17.60; H161 12.20 6.72 18.24; H162 13.67 8.56 17.47; H163 11.45 9.08 18.46; H164 8.01 8.40 16.70; H165 6.91 6.80 17.75; H166 8.46 8.27 18.72"}, "notes_on_the_results": {"doubts": ["At the path's end one of a fragment's own H atoms bridges to its site. The equation's product has no such bridge, and the way on to it wasn't calculated.", "By the path's end, Ge11–H164 formed too. The equation doesn't show that, and the energies include it."]}, "run_times": ["relaxations with the learned potential PET-MAD and D3(BJ) (158 atoms): 27 s on 8 vCPUs (Intel Xeon).", "search for the step's paths with the learned potential PET-MAD and D3(BJ) (166 atoms): 3,130 s on 16 vCPUs (AMD EPYC).", "r²SCAN+rVV10 relaxation in our DFT code, with the learned potential PET-MAD choosing the steps, 7 runs (158 to 166 atoms): 108 to 355 s each on 16 vCPUs (AMD EPYC).", "r²SCAN+rVV10 single point in our DFT code, with a search for lower electronic states, 10 runs (158 to 166 atoms): 291 to 454 s each on 16 vCPUs (AMD EPYC, Intel Xeon).", "r²SCAN+rVV10 relaxation of a molecule in our DFT code, with the learned potential PET-MAD choosing the steps (8 atoms): 21 s on 8 vCPUs (AMD EPYC).", "r²SCAN+rVV10 single point of a molecule in our DFT code, with a search for lower electronic states (8 atoms): 20 s on 8 vCPUs (AMD EPYC).", "r²SCAN+rVV10 search for saddles and their ends in our DFT code, with the learned potential PET-MAD choosing the steps (166 atoms): 3,762 s on 16 vCPUs (AMD EPYC).", "rev-vdW-DF2 single point of a molecule in our DFT code, with a search for lower electronic states (8 atoms): 14 s on 8 vCPUs (AMD EPYC).", "RPBE single point of a molecule in our DFT code, with a search for lower electronic states (8 atoms): 6 s on 8 vCPUs (AMD EPYC).", "HSE06-D3(BJ) single point of a molecule in our DFT code, with a search for lower electronic states (8 atoms): 18 s on 8 vCPUs (AMD EPYC).", "rev-vdW-DF2 single point in our DFT code, with a search for lower electronic states, 2 runs (158 to 166 atoms): 143 to 235 s each on 16 vCPUs (AMD EPYC, Intel Xeon).", "RPBE single point in our DFT code, with a search for lower electronic states, 2 runs (158 to 166 atoms): 138 to 243 s each on 16 vCPUs (AMD EPYC).", "HSE06-D3(BJ) single point in our DFT code, with a search for lower electronic states, 2 runs (158 to 166 atoms): 40 to 45 s each on one H200.", "rev-vdW-DF2 single points on 3 structures in our DFT code, with a search for lower electronic states (166 atoms): 649 s on 16 vCPUs (AMD EPYC).", "RPBE single points on 3 structures in our DFT code, with a search for lower electronic states (166 atoms): 688 s on 16 vCPUs (AMD EPYC).", "HSE06-D3(BJ) single points on 3 structures in our DFT code, with a search for lower electronic states (166 atoms): 116 s on one H200.", "r²SCAN+rVV10 force constants by finite differences in our DFT code, 4 runs (158 to 166 atoms): 803 to 3,515 s each on 16 vCPUs (AMD EPYC, Intel Xeon).", "r²SCAN+rVV10 force constants by finite differences in our DFT code (8 atoms): 106 s on 8 vCPUs (AMD EPYC).", "search for the lowest product with the learned potential PET-MAD and D3(BJ) (166 atoms): 346 s on 16 vCPUs (AMD EPYC).", "ωB97M-V single point in our DFT code, with a search for lower electronic states (166 atoms): 116 s on one H200.", "single points of a molecule or a capped cluster in HSE06-D3(BJ), ωB97M-V, r²SCAN+rVV10, in a triple-zeta basis, in our DFT code, 2 runs (8 to 21 atoms): 7 to 26 s each on 8 vCPUs (AMD EPYC).", "single points of a molecule or a capped cluster in HSE06-D3(BJ), ωB97M-V, r²SCAN+rVV10, in a triple-zeta basis, in our DFT code, 3 runs (29 atoms): 44 to 46 s each on 16 vCPUs (AMD EPYC)."]}